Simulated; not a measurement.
{"formula": "Pb4Ga4GeS12", "space_group": "P-42_1c", "property": "elastic stiffness", "method": {"name": "r²SCAN, from the stresses under strains of about 1% with the atoms relaxed, at 0 K", "program": "dft", "known_error": "In our tests of r²SCAN on semiconductors and insulators without moments, the bulk modulus was typically 6% from the measured one (167 crystals), and the shear modulus 4%, mostly too high (57)."}, "notes": ["The constants are the independent ones, in Voigt's notation, with x along a and y in the plane of a and b.", "The first three moduli are a polycrystal's, as Hill's means of Reuss's and Voigt's bounds, and they give the sound speeds and the Debye temperature. The hydrostatic bulk modulus is a single crystal's, in the limit of zero pressure. The minimum conductivity is Cahill's estimate of what vibrations alone would carry in the same solid fully disordered, at high temperature, and isn't the crystal's.", "An elastically stable crystal can still have unstable vibrations.", "The values leave out spin–orbit coupling.", "The remaining notes are on the crystal's structure and ground state.", "The gap in r²SCAN is typically 20 to 30% too narrow, by our tests.", "With spin–orbit coupling a gap in r²SCAN is usually too narrow, so it needn't be nearer the real one than the gap without."], "caution": "The crystal's structure or ground state is in some doubt; see the notes after the results.", "values": {"bulk_modulus_GPa": 28.8, "shear_modulus_GPa": 16.5, "young_modulus_GPa": 41.6, "poisson_ratio": 0.26, "elastically_stable": true, "elastic_constants_GPa": {"C11": 50.7, "C12": 28.9, "C13": 15.6, "C33": 42.2, "C44": 16.5, "C66": 25.1}, "density_g_per_cm3": 5.12, "hydrostatic_bulk_modulus_GPa": 28.3, "bulk_modulus_bounds_GPa": [28.3, 29.3], "shear_modulus_bounds_GPa": [15.9, 17.2], "universal_anisotropy_index": 0.45, "bulk_over_shear_modulus": 1.74, "young_moduli_along_x_y_z_GPa": [33.0, 33.0, 36.1], "linear_compressibilities_along_x_y_z_per_TPa": [9.26, 9.26, 16.9], "longitudinal_sound_speed_km_per_s": 3.15, "transverse_sound_speed_km_per_s": 1.8, "mean_sound_speed_km_per_s": 2.0, "debye_temperature_K": 206, "minimum_lattice_thermal_conductivity_W_per_m_K": 0.45}, "measured": ["Measured: density 5.281 g/cm³ (tetragonal, calculated from X-ray cell)."], "structure": {"cell": {"a": 12.782, "c": 6.21}, "sites": [["Pb", "8e", 0.0079, 0.3166, 0.4057], ["Ga", "8e", 0.148, 0.764, 0.957], ["Ge", "2a", 0, 0, 0], ["S", "8e", 0.019, 0.6406, 0.9652], ["S", "8e", 0.0923, 0.0966, 0.2294], ["S", "8e", 0.1898, 0.7943, 0.3092]], "relaxed_in": "r²SCAN", "starting_structure": "a measured one from the Crystallography Open Database"}, "ground_state": {"method": "r²SCAN", "program": "dft", "energy_above_hull_meV_per_atom": 6, "magnetic_order": "none"}, "notes_on_the_results": {"notes": ["The remaining notes are on the crystal's structure and ground state.", "The ground state's band edges weren't searched for again with spin–orbit coupling, so its gap with that may be too wide."]}, "run_times": {"this_property": ["r²SCAN relaxation in a fixed cell for the elastic constants, 5 runs (42 atoms, 24 k-points): from 36 s (4 steps) to 2.5 min (6 steps) on 16 vCPUs (Intel Xeon), summing to 7.9 min."]}}